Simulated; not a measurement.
{"formula": "Sr2CaRhO6", "space_group": "P2_1/c", "property": "magnetic ground state among collinear orders", "method": {"name": "r²SCAN", "program": "dft", "known_error": "On insulators without a U in our tests, it told rightly whether a magnet has a net moment or is an antiferromagnet in 124 of 135, missed measured ordered moments by 0.4 μB on average, and gave an order to 9 of 22 that really have none. Its competing phases and elements may have used one too. Put on one zero, their energies agreed within 0.13 meV per atom in nine of ten, but about one magnetic run in fifty ended in another state."}, "notes": ["The moments are spins alone, and a site's is that within a sphere whose radius is about 0.4 of its atom's shortest bond. That holds only a third to three quarters of a 4d or 5d ion's spin.", "A label such as O1 counts that element's sites, in the structure's order."], "caution": "Some of these results are doubtful; see the notes after them.", "values": {"magnetic_order": "antiferromagnetic", "kind_of_order_is_decided_in_this_method": true, "net_moment_μB_per_formula_unit": 0.0, "site_moments_μB": {"Rh": [1.27, -1.27], "O1": [0.17, -0.17], "O2": [0.18, -0.18], "O3": [0.17, -0.17]}, "list_of_orders": [{"order": "the ground state's order (spins opposed in none of the Rh–Rh pairs at 5.73 Å, all at 5.76 Å and none at 5.84 Å)", "energy_meV_per_magnetic_atom": -26}, {"order": "spins opposed in all of the Rh–Rh pairs at 5.73 Å, half at 5.76 Å and all at 5.84 Å", "energy_meV_per_magnetic_atom": -26}, {"order": "spins opposed in none of the Rh–Rh pairs at 5.73 Å, half at 5.76 Å and all at 5.84 Å", "energy_meV_per_magnetic_atom": -22}, {"order": "spins opposed in all of the Rh–Rh pairs at 5.73 Å, all at 5.76 Å and none at 5.84 Å", "energy_meV_per_magnetic_atom": -20}, {"order": "parallel spins", "energy_meV_per_magnetic_atom": 0}]}, "structure": {"cell": {"a": 5.735, "b": 5.843, "c": 9.931, "beta": 124.85}, "sites": [["Sr", "4e", 0.26, 0.045, 0.75], ["Ca", "2a", 0, 0, 0], ["Rh", "2d", 0.5, 0, 0.5], ["O", "4e", 0.1938, 0.0223, 0.2718], ["O", "4e", 0.2701, 0.6895, 0.0391], ["O", "4e", 0.3582, 0.2306, 0.0441]], "relaxed_in": "r²SCAN", "starting_structure": "a calculated one from the Alexandria database"}, "ground_state": {"method": "r²SCAN", "program": "dft", "energy_above_hull_meV_per_atom": 0}, "notes_on_the_results": {"notes": ["By their coarse meshes of k-points, the list's energies can be several meV off.", "Spins are parallel out to 5.73 Å, and opposed in all of the Rh–Rh pairs at 5.76 Å and in all at 5.79 Å. The spins form alternating (001) layers, 4.1 Å apart.", "This is the lowest state found from nine collinear starts. The list's distances and energies, per Rh, are from rougher runs with fewer k-points, on the structure relaxed from parallel spins. With the full k-points, and relaxed only where that promised a gain, this state lies 26 meV per Rh below parallel spins. Relaxing this order promised next to no gain, so its structure is the one to which the parallel start relaxed. The list leaves out further states, from −18.7 up.", "Without a U, the gap in r²SCAN of a compound with moments on an open d shell can be several times too narrow.", "The ground state leaves out spin–orbit coupling, which is strong on Rh, and can change or remove the moments, and with them the order and any gap."]}}